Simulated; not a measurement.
{"formula": "SrNi2Sn2", "space_group": "C2/m", "property": "relaxed structure and formation energy", "method": {"name": "r²SCAN", "program": "dft", "known_error": "On alloys and other crystals with few anions or none in our tests, it missed measured formation enthalpies by 0.05 eV per atom and volumes by 1.5% on average. Its competing phases and elements may have used any of our builds. Put on one zero, their energies agreed within 0.13 meV per atom in nine of ten, but about one magnetic run in fifty ended in another state."}, "notes": ["A learned potential took the relaxation's first steps, and DFT finished it. No distortion of lower symmetry was looked for, except any that an order of spins or orbitals brings, so the crystal may be unstable against one.", "The values with spin–orbit coupling rest on a further run, with no atom moved. All the others leave it out.", "The hull is built from a list of measured and predicted phases of these elements, in the same method. Most of those were relaxed by a learned potential and then loosely by DFT, which in a few left the potential's cell as it was.", "In our tests the cohesive energies of 22 transition metals missed by 0.4 eV per atom on average, and a compound carries its elements' errors in proportion.", "The states at the Fermi level are averaged over about 0.1 eV.", "The formation energy is relative to fcc Sr (ferromagnetic in r²SCAN, unlike the real metal; the moments lower that metal by about 8 meV per Sr atom), ferromagnetic fcc Ni and grey Sn.", "r²SCAN puts grey tin, the reference for Sn, about 0.1 eV per atom too far below white tin, the metal (against the real difference in Mehl et al., arXiv:2010.07168). So a metal's formation energy can be about 0.1 eV too high for each Sn atom, as our fit to measured intermetallics also finds, with a wide scatter. That changes its energy above the hull only where elemental Sn is a competing phase."], "caution": "Some of these results are doubtful; see the notes after them.", "values": {"formation_energy_eV_per_atom": -0.405, "energy_above_hull_meV_per_atom": 20, "cohesive_energy_eV_per_atom": 3.93, "band_gap_eV": 0.0, "states_at_fermi_level_per_eV_per_atom": 0.53, "unenhanced_sommerfeld_coefficient_mJ_per_K2_per_mol_of_atoms": 1.24, "density_g_per_cm3": 6.83, "volume_Å3_per_atom": 21.5, "magnetic_order": "none", "formation_energy_with_spin_orbit_eV_per_atom": -0.406, "band_gap_with_spin_orbit_eV": 0.0, "states_at_fermi_level_with_spin_orbit_per_eV_per_atom": 0.53, "dimensions_of_bonding": 3, "is_polar": false, "nearest_neighbours_Å": {"Ni–Sn": 2.51, "Sr–Ni": 3.23}, "neighbours": {"Sr": "8 Ni (4 at 3.23 and 4 at 3.74 Å) and 10 Sn at 3.46 to 3.73 Å", "Ni": "4 Sn (2 at 2.51 and 2 at 2.56 Å), 1 Ni at 2.60 Å and 4 Sr (2 at 3.23 and 2 at 3.74 Å) [2 more Ni at 3.21 Å]", "Sn": "4 Ni (2 at 2.51 and 2 at 2.56 Å), 2 Sn at 3.15 and 3.32 Å and 4 Sr (1 at 3.46, 1 at 3.57 and 2 at 3.61 Å) [1 more Sr at 3.73 Å]"}, "lowest_mixture_of_other_formulas": [{"formula": "Ni3Sn2", "space_group": "Pnma", "share_of_atoms": 0.5, "formation_energy_eV_per_atom": -0.215, "structure_is_from": "the Materials Project"}, {"formula": "SrSn", "space_group": "Cmcm", "share_of_atoms": 0.4, "formation_energy_eV_per_atom": -0.795, "structure_is_from": "the Materials Project"}, {"formula": "Ni", "share_of_atoms": 0.1}], "energy_above_that_mixture_meV_per_atom": 20}, "structure": {"cell": {"a": 6.282, "b": 6.499, "c": 5.909, "beta": 116.96}, "sites": [["Sr", "2a", 0, 0, 0], ["Ni", "4h", 0, 0.2002, 0.5], ["Sn", "4i", 0.3825, 0, 0.7015]], "relaxed_in": "r²SCAN", "before_relaxation": {"source": "a calculated one from the Alexandria database", "space_group": "C2/m", "cell": {"a": 6.347, "b": 6.586, "c": 5.933, "beta": 117.29}, "sites": [["Sr", "2a", 0, 0, 0], ["Ni", "4h", 0, 0.1998, 0.5], ["Sn", "4i", 0.3846, 0, 0.7028]]}}, "notes_on_the_results": {"notes": ["In a separate calculation of its elastic constants at 0 K, a strain lowered the structure's energy, so it came out mechanically unstable. These values are for it undistorted.", "Another structure of this formula, one from OQMD in space group P4/nmm, lies 2 meV per atom above the crystal, which counts as a tie, and its volume is about 4% smaller.", "No lower state came from starting with parallel or opposed spins."]}, "run_times": {"relaxation_and_ground_state": ["The learned potential PET-OMat, first guess at the structure, which DFT may not use (5 atoms): 10 s on 4 vCPUs (AMD EPYC).", "r²SCAN single point, 8 runs (5 atoms): from 9 s (288 k-points, light settings) to 21 s (896 k-points) on 4 vCPUs (AMD EPYC), summing to 98 s.", "r²SCAN single point, 4 runs (10 atoms, spin-polarised, light settings): from 7 s (144 k-points) to 9 s (180 k-points) on 16 vCPUs (AMD EPYC), summing to 33 s.", "r²SCAN relaxation, 2 runs (5 atoms, 5 steps): 8 s (360 k-points) and 12 s (896 k-points) on 16 vCPUs (AMD EPYC).", "r²SCAN single point with band energies (5 atoms, 432 k-points, bands at 587 k-points): 11 s on 16 vCPUs (AMD EPYC).", "r²SCAN single point with density of states (5 atoms, 192 k-points, 1,536-point k-mesh for the density of states): 12 s on 16 vCPUs (AMD EPYC).", "r²SCAN+SOC single point with density of states (5 atoms, 192 k-points, 1,536-point k-mesh for the density of states): 29 s on 16 vCPUs (AMD EPYC).", "Together these used 35 vCPU-minutes."]}}